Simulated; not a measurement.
{"formula": "CsTcO4", "space_group": "Pnma", "property": "electric field gradients and quadrupole couplings", "method": {"name": "r²SCAN", "program": "dft", "known_error": "In our tests on 74 crystals, 83 quadrupole couplings of various elements lay typically 10% from the measured ones, and within 25% four times in five, though small ones can be far off."}, "notes": ["The gradients are for atoms at rest. Vzz is the tensor's principal value of largest size. A coupling is the size of eQVzz/h, for the isotope's tabulated quadrupole moment Q (Stone, IAEA, INDC(NDS)-0833, 2021). A site's number counts its element's sites in the structure's order.", "The remaining notes are on the crystal's structure and ground state.", "The gap in r²SCAN is typically 20 to 30% too narrow, by our tests."], "structure": {"cell": {"a": 5.681, "b": 5.984, "c": 14.335}, "sites": [["Cs", "4c", 0.0286, 0.25, 0.1276], ["Tc", "4c", 0.4523, 0.25, 0.8812], ["O", "4c", 0.1289, 0.25, 0.522], ["O", "4c", 0.1616, 0.25, 0.9145], ["O", "8d", 0.0079, 0.0159, 0.684]], "relaxed_in": "r²SCAN", "starting_structure": "a calculated one from the Materials Project"}, "values": {"sites": {"Cs": {"Vzz_1e21_V_per_m2": -5.0, "asymmetry": 0.34, "isotope": "133Cs", "quadrupole_coupling_size_MHz": 0.415, "highest_NQR_line_MHz": 0.088}, "Tc": {"Vzz_1e21_V_per_m2": -0.198, "asymmetry": 0.26, "isotope": "99Tc", "quadrupole_coupling_size_MHz": 0.618, "highest_NQR_line_MHz": 0.102}, "O1": {"Vzz_1e21_V_per_m2": 3.14, "asymmetry": 0.06, "Vzz_axis": "towards a neighbouring Tc", "isotope": "17O", "quadrupole_coupling_size_MHz": 1.95, "highest_NQR_line_MHz": 0.583}, "O2": {"Vzz_1e21_V_per_m2": 3.4, "asymmetry": 0.1, "Vzz_axis": "towards a neighbouring Tc", "isotope": "17O", "quadrupole_coupling_size_MHz": 2.1, "highest_NQR_line_MHz": 0.63}, "O3": {"Vzz_1e21_V_per_m2": 3.24, "asymmetry": 0.21, "Vzz_axis": "towards a neighbouring Tc", "isotope": "17O", "quadrupole_coupling_size_MHz": 2.01, "highest_NQR_line_MHz": 0.597}}}, "ground_state": {"method": "r²SCAN", "program": "dft", "energy_above_hull_meV_per_atom": 0, "magnetic_order": "none"}, "notes_on_the_results": {"notes": ["By Löwdin's projections, O1's p orbital along the axis of Vzz holds 1.47 electrons, and the two across it 1.61 each on average; O2's p orbital along the axis of Vzz holds 1.47 electrons, and the two across it 1.61 each on average; O3's p orbital along the axis of Vzz holds 1.47 electrons, and the two across it 1.61 each on average. These counts move charge from anions to cations, so they compare only between sites with like neighbours, and to about 0.03 electron. In our tests an imbalance of under 0.2 electron followed the gradient poorly."]}, "run_times": {"this_property": ["r²SCAN single point with electric field gradients (24 atoms, 80 k-points): 11 s on 16 vCPUs (AMD EPYC).", "r²SCAN single point (24 atoms, 80 k-points): 16 s on 16 vCPUs (AMD EPYC).", "Together these used 7.2 vCPU-minutes."]}}